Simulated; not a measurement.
{"formula": "C14H10O2N2Br2", "space_group": "P-1", "property": "orbital make-up of the electronic states", "method": {"name": "r²SCAN+rVV10, with Löwdin's projections of the states", "program": "our DFT code", "known_error": "In our tests on 61 crystals, our DFT code and VASP agreed within 0.05 eV on a centre and 1 point on a share nine times in ten, but another choice of orbitals often changes a share by 10 to 60% of itself, and typically moves a centre by 0.1 eV, or by 0.3 for an early metal's d and 0.7 for a metal's p."}, "notes": ["Our DFT code projects the states on free atoms' orbitals, made orthogonal by Löwdin's method, and our own script averages over energy, so counts and shares are approximate.", "A shell's centre is the mean energy of the middle 80% of its filled states, over all its element's atoms, and its marks are the means around their 10% and 90% points. Its count includes its share of the bonds, so a formally empty shell has one too.", "Energies are from the valence-band top, and states are counted down to −12 eV. A shell may have gaps between its marks, so its centre is a mean and needn't be a level. Weight in a distant band can pull a mark far out, and the centre too.", "The shares of the highest filled and the lowest empty state are means over any states that are degenerate with them. Those within 0.3 eV can differ, since a flatter band nearby can outweigh that state.", "The rest of the states lies in shells that aren't named, such as most elements' outer s, or in no orbital, as between the atoms.", "These states are calculated without spin–orbit coupling, which would split Br 4p."], "caution": "Some of these results are doubtful; see the notes after them.", "values": {"filled_shells": {"C 2p": {"electrons_per_atom": 2.7, "centre_eV": -5.49, "lower_mark_eV": -10.0, "upper_mark_eV": -1.4}, "H 1s": {"electrons_per_atom": 0.6, "centre_eV": -6.7, "lower_mark_eV": -10.5, "upper_mark_eV": -3.5}, "O 2p": {"electrons_per_atom": 4.6, "centre_eV": -5.29, "lower_mark_eV": -9.7, "upper_mark_eV": -1.6}, "N 2p": {"electrons_per_atom": 3.3, "centre_eV": -4.65, "lower_mark_eV": -9.1, "upper_mark_eV": -1.1}, "Br 4p": {"electrons_per_atom": 5.0, "centre_eV": -2.93, "lower_mark_eV": -5.9, "upper_mark_eV": -1.6}}, "shares_within_0.3_eV_of_the_valence_band_top_percent": {"C 2p": 61, "O 2p": 17, "N 2p": 12, "Br 4p": 9, "the rest": 1}, "shares_within_0.3_eV_of_the_conduction_band_bottom_percent": {"C 2p": 81, "N 2p": 13, "O 2p": 4, "the rest": 3}, "shares_of_the_highest_filled_state_percent": {"C 2p": 62, "N 2p": 17, "O 2p": 15, "Br 4p": 5, "the rest": 1}, "shares_of_the_lowest_empty_state_percent": {"C 2p": 78, "N 2p": 14, "O 2p": 5, "the rest": 3}}, "structure": {"cell": {"a": 6.348, "b": 7.099, "c": 7.728, "alpha": 81.25, "beta": 80.41, "gamma": 72.26}, "sites": [["C", "2i", 0.0191, 0.1827, 0.1285], ["C", "2i", 0.0925, 0.0893, 0.2947], ["C", "2i", 0.108, 0.6466, 0.2029], ["C", "2i", 0.1153, 0.2955, 0.8239], ["C", "2i", 0.1796, 0.2124, 0.9867], ["C", "2i", 0.208, 0.7621, 0.8986], ["C", "2i", 0.2677, 0.6756, 0.0646], ["H", "2i", 0.157, 0.5812, 0.3314], ["H", "2i", 0.2699, 0.0497, 0.3075], ["H", "2i", 0.2916, 0.8607, 0.6641], ["H", "2i", 0.353, 0.1666, 0.0087], ["H", "2i", 0.4409, 0.6321, 0.0856], ["O", "2i", 0.3674, 0.7928, 0.7699], ["N", "2i", 0.0479, 0.9515, 0.5736], ["Br", "2i", 0.3329, 0.3279, 0.6288]], "relaxed_in": "r²SCAN+rVV10", "starting_structure": "a measured one from the Crystallography Open Database"}, "ground_state": {"method": "r²SCAN+rVV10", "program": "our DFT code", "energy_above_hull_meV_per_atom": 337, "magnetic_order": "none"}, "notes_on_the_results": {"notes": ["What a shell has below the lowest energy that is counted, as in the 2s bands of N, O and F, is left out, so its count can be short. That limit may run through a band here, so the marks and centres of H 1s may depend on it.", "The remaining notes are on the crystal's structure and ground state.", "Its volume ends 7% smaller than in the measured structure from which it began. The calculation leaves out thermal and zero-point expansion.", "In our tests on crystals of molecules, so narrow a gap in r²SCAN+rVV10 was typically 25 to 40% narrower than HSE06's, which may itself be too narrow."]}, "run_times": {"this_property": ["Our DFT code, r²SCAN+rVV10 single point with density of states (30 atoms, 80 k-points, 720-point k-mesh for the density of states): 60 s on 16 vCPUs (AMD EPYC)."]}}